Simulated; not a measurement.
{"formula": "ThSi", "space_group": "Pnma", "property": "relaxed structure and ground state", "method": {"name": "optB86b-vdW", "program": "VASP 6.6.1", "in_general": "The crystal is relaxed with density functional theory in VASP, a plane-wave PAW code, using optB86b-vdW, a nonlocal van der Waals functional, with spin. DFT starts from a learned potential's guess (PET-MAD or PET-OMat) where that lies near the starting structure, and from the starting structure too where the guess goes far. A few collinear magnetic orders are tried wherever a moment survives, and the relaxation keeps the starting symmetry unless such an order lowers it. All this is at 0 K, for perfectly ordered crystals, without zero-point energy, spin–orbit coupling or a Hubbard U. VASP gives the energies, forces and stresses, and our own optimiser moves the atoms and the cell, with the stress corrected for the finite cutoff."}, "notes": ["Thorium has no stable isotope, so this crystal is radioactive."], "values": {"volume_Å3_per_atom": 24.06, "density_g_per_cm3": 8.98, "formation_energy_eV_per_atom": -0.696, "band_gap_eV": 0.0, "magnetic_order": "none"}, "structure": {"cell": {"a": 7.945, "b": 4.121, "c": 5.879}, "sites": [["Th", "4c", 0.1802, 0.25, 0.1234], ["Si", "4c", 0.0384, 0.25, 0.6292]], "relaxed_in": "optB86b-vdW", "starting_structure": "a measured one from the Crystallography Open Database", "before_relaxation": {"space_group": "Pnma", "cell": {"a": 7.88, "b": 4.15, "c": 5.89}, "sites": [["Th", "4c", 0.18, 0.25, 0.13], ["Si", "4c", 0.03, 0.25, 0.61]]}}, "measured": ["Measured at an unlisted temperature: a = 7.880 Å, b = 4.150 Å and c = 5.890 Å (Jacobson et al., Journal of the American Chemical Society 78, 4850, 1956; COD 4124657). The relaxed volume is 0.1% smaller. In the measured cell, the relaxed fractional coordinates put every atom within 0.14 Å of its measured place. One Si atom's 2 nearest Si in the measured crystal lie at a mean of 2.49 Å, and in the relaxed one the same atoms lie at a mean of 2.63 Å. Either the calculation or the measurement may be at fault, since published coordinates are often much less sure than the cell."], "notes_on_the_results": {"notes": ["Relaxed ThSi: space group Pnma, 8 atoms in the primitive cell, 24.06 Å³ per atom, 8.98 g/cm³", "Neighbours: Th has 7 Si at 3.04 to 3.21 Å and 6 Th (4 at 3.76 and 2 at 3.81 Å). Si has 2 Si at 2.63 Å (103° apart) and 7 Th at 3.04 to 3.21 Å.", "Formation energy: −0.696 eV per atom, from fcc Th (space group Fm-3m) and Si (space group Fd-3m).", "Magnetism: no moments. No lower state came from starting with parallel spins.", "Band gap (optB86b-vdW): none, so it is a metal. The density of states at the Fermi level, averaged over about 0.1 eV, is 0.64 per eV per atom."]}, "run_times": {"this_calculation": ["VASP, optB86b-vdW single point, 4 runs (8 atoms): from 42 s (120 k-points, light settings) to 83 s (240 k-points) on 16 vCPUs (AMD EPYC), summing to 4.3 min.", "The learned potential PET-OMat, finite-difference Hessian to precondition DFT's relaxation (8 atoms): 9 s on 4 vCPUs (Intel Xeon).", "VASP, optB86b-vdW relaxation (8 atoms, 108 k-points, 4 steps): 2.2 min on 16 vCPUs (AMD EPYC).", "VASP, optB86b-vdW single point with band energies (8 atoms, 240 k-points, bands at 138 k-points): 2.8 min on 16 vCPUs (AMD EPYC).", "Together these used 2.5 vCPU-hours."]}}